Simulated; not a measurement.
{"formula": "La6CN2", "space_group": "C2/m", "property": "a calculation that gave no result", "of": {"calculation": "magnetocrystalline anisotropy", "settings": {"functional": "r2SCAN", "self-consistent": false}}, "method": {"name": "magnetocrystalline anisotropy, for the crystal as relaxed in r²SCAN+rVV10", "program": "dft"}, "notes": ["The remaining notes are on the crystal's structure and ground state.", "r²SCAN+rVV10 can give a metal moments that are too large, or that the real one lacks, and can choose the wrong order."], "structure": {"cell": {"a": 17.902, "b": 3.718, "c": 7.586, "beta": 109.71}, "sites": [["La", "4i", 0.1538, 0, 0.0904], ["La", "4i", 0.1819, 0, 0.5743], ["La", "4i", 0.4822, 0, 0.752], ["C", "2a", 0, 0, 0], ["N", "4i", 0.3303, 0, 0.6641]], "relaxed_in": "r²SCAN+rVV10", "starting_structure": "a calculated one from the Alexandria database"}, "ground_state": {"method": "r²SCAN+rVV10", "program": "dft", "energy_above_hull_meV_per_atom": 11, "magnetic_order": "ferromagnetic", "kind_of_order_is_decided_in_this_method": false}, "notes_on_the_results": {"notes": ["The anisotropy is not settled, since the spins' response to spin–orbit coupling could not be solved."]}, "run_times": {"this_calculation": ["r²SCAN single point with force-theorem magnetic anisotropy, stopped by an error (9 atoms, 200 k-points, spin-polarised): 66 s on 16 vCPUs (AMD EPYC)."]}}